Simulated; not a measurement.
{"formula": "Ba3FeRhO6", "space_group": "R-3c", "property": "relaxed structure and formation energy", "method": {"name": "r²SCAN+U (U = 2.5 eV on Fe)", "program": "dft", "known_error": "On oxides and halides with a U in our tests, it missed measured formation enthalpies by 0.03 eV per atom and volumes by 1% on average. Its competing phases and elements may have used any of our builds. Put on one zero, their energies agreed within 0.13 meV per atom in nine of ten, but about one magnetic run in fifty ended in another state."}, "notes": ["A learned potential took the relaxation's first steps, and DFT finished it. No distortion of lower symmetry was looked for, except any that an order of spins or orbitals brings, so the crystal may be unstable against one.", "The hull is built from a list of measured and predicted phases of these elements, in the same method. Most of those were relaxed by a learned potential and then loosely by DFT, which in a few left the potential's cell as it was.", "The energies of the metals with a U, and of O₂, F₂ and Cl₂, each have a shift that is fitted to measured formation enthalpies.", "The formation energy is relative to bcc Ba, Fe's fitted energy, fcc Rh and O₂'s fitted energy.", "Our list of phases has no other structure of this formula, so none was compared.", "Its gap is called direct or indirect in the zone of the magnetic cell, which is twice as large as the crystal's primitive cell and folds its bands.", "In our tests on oxides, the gap in r²SCAN with a U missed measured ones by 0.5 eV on average, and was about as often too wide as too narrow.", "r²SCAN+U can choose the wrong magnetic order, or give one to a crystal that really has none."], "values": {"formation_energy_eV_per_atom": -2.33, "energy_above_hull_meV_per_atom": 0, "band_gap_eV": 1.8, "gap_is_direct": true, "least_direct_gap_eV": 1.8, "density_g_per_cm3": 6.69, "volume_Å3_per_atom": 15.04, "magnetic_order": "antiferromagnetic", "kind_of_order_is_decided_in_this_method": true, "net_moment_μB_per_formula_unit": 0.0, "dimensions_of_bonding": 3, "is_polar": false, "nearest_neighbours_Å": {"Rh–O": 2.07, "Fe–O": 2.1, "Ba–O": 2.63}, "neighbours": {"Ba": "8 O at 2.63 to 2.84 Å", "Fe": "6 O at 2.10 Å [FeO₆ trigonal prism]", "Rh": "6 O at 2.07 Å [RhO₆ octahedron, angles 81 to 99°]", "O": "1 Rh at 2.07 Å, 1 Fe at 2.10 Å (Rh–O–Fe 84°) and 4 Ba at 2.63 to 2.84 Å"}, "shortest_distances_of_other_pairs_Å": {"Fe–Rh": 2.8, "Ba–Rh": 3.34, "Ba–Ba": 3.71, "Ba–Fe": 3.71}, "lowest_mixture_of_other_formulas": [{"formula": "Ba4FeRh2O9", "space_group": "P321", "share_of_atoms": 0.623, "formation_energy_eV_per_atom": -2.242, "structure_is_by_analogy": true}, {"formula": "Ba3Fe2O6", "space_group": "I4/mmm", "share_of_atoms": 0.286, "formation_energy_eV_per_atom": -2.464, "structure_is_by_analogy": true}, {"formula": "BaO", "space_group": "Fm-3m", "share_of_atoms": 0.078, "formation_energy_eV_per_atom": -2.833, "structure_is_from": "the Materials Project"}, {"formula": "Rh", "share_of_atoms": 0.013}], "energy_above_that_mixture_meV_per_atom": -8}, "structure": {"cell": {"a": 10.123, "c": 11.187}, "sites": [["Ba", "18e", 0.3691, 0, 0.25], ["Fe", "6a", 0, 0, 0.25], ["Rh", "6b", 0, 0, 0], ["O", "36f", 0.0187, 0.1611, 0.3774]], "relaxed_in": "r²SCAN+U (U = 2.5 eV on Fe)", "before_relaxation": {"source": "a guess, made by putting other elements into another crystal's structure, and relaxing or resizing it with learned potentials", "space_group": "R-3c", "cell": {"a": 10.123, "c": 11.153}, "sites": [["Ba", "18e", 0.3694, 0, 0.25], ["Fe", "6a", 0, 0, 0.25], ["Rh", "6b", 0, 0, 0], ["O", "36f", 0.0179, 0.1609, 0.3773]]}}, "notes_on_the_results": {"notes": ["The lowest orders that were compared lie within 1 meV per magnetic atom of each other, so in this method the crystal would order only below about 10 K, if at all, unless other pairs of spins couple more strongly.", "Through its 8 O, Ba shares faces with 4 Ba and 2 Rh, edges with 4 Ba and 3 Fe, and corners with 4 Ba, 2 Fe and 2 Rh. Through its 6 O, Fe shares faces with 2 Rh, edges with 9 Ba, and corners with 6 Ba. Through its 6 O, Rh shares faces with 6 Ba and 2 Fe, and corners with 6 Ba.", "The relaxed crystal is itself among the listed phases, one built by analogy with a form of Ca₃FeRhO₆.", "Occupations of the d shells' natural orbitals, out of 1 for each spin, with U = 2.5 eV on Fe: Fe, majority 1.00 × 3, 0.99 × 2 and minority 0.26 × 2, 0.13 × 2, 0.10."]}, "run_times": {"relaxation_and_ground_state": ["The learned potential PET-OMat, first guess at the structure, which DFT may not use (22 atoms): 10 s on 4 vCPUs (AMD EPYC).", "r²SCAN+U single point, 6 runs (22 atoms, spin-polarised): from 13 s (20 k-points, light settings) to 21 s (32 k-points) on 4 vCPUs (AMD EPYC), summing to 1.7 min.", "r²SCAN+U single point, 6 runs (spin-polarised): from 12 s (44 atoms, 16 k-points, light settings) to 57 s (44 atoms, 64 k-points) on 16 vCPUs (AMD EPYC), summing to 2.2 min.", "r²SCAN+U relaxation (22 atoms, 32 k-points, spin-polarised, 5 steps): 12 s on 16 vCPUs (AMD EPYC).", "r²SCAN+U single point (22 atoms, 3×3×3 k-mesh, light settings): 12 s on 4 vCPUs (AMD EPYC).", "r²SCAN+U single point with band energies, 3 runs (44 atoms, 64 k-points, spin-polarised): from 60 s (bands at 21 k-points) to 84 s (bands at 50 k-points) on 16 vCPUs (AMD EPYC), summing to 3.5 min.", "Together these used 1.7 vCPU-hours."]}}